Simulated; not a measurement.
{"formula": "C18H38Cl4CrO4Zn2", "space_group": "P-1", "property": "effective masses", "method": {"name": "r²SCAN+rVV10 without spin–orbit coupling or phonons, as the bare bands' conductivity masses, averaged over each edge's carriers at 300 K", "program": "The DFT code and BoltzTraP2 26.3.1"}, "notes": ["A carrier's mass is the harmonic mean over directions.", "The distance to the next band is the least at one k-point, among the states within 0.1 eV of the edge.", "A density-of-states mass is that of one band with both spins which would hold as many carriers.", "The moments are held in their order, which a real crystal may have lost at 300 K. Another order, even of nearly the same energy, can halve or double a heavy mass.", "Values are capped at 50 mₑ. A heavier mass is only rough, and the interpolation's noise can make it far too light.", "Coordinates of k are in the reciprocal axes of the conventional cell.", "The remaining notes are on the crystal's structure and ground state.", "Without a U, the gap in r²SCAN+rVV10 of a compound with moments on an open d shell can be several times too narrow.", "r²SCAN+rVV10 can choose the wrong magnetic order, or give one to a crystal that really has none."], "caution": "Some of these results are doubtful; see the notes after them.", "values": {"electron_mass_mₑ": "over 50", "electron_masses_by_direction_mₑ": {"at 2° from a": 31, "at 3° from the normal to the ac plane": "over 50", "at 16° from the normal to the ab plane": "over 50"}, "electron_density_of_states_mass_mₑ": 10, "effective_density_of_conduction_states_at_300_K_per_cm3": 8e+20, "conduction_bottom_at": "zone-boundary point k = (0.5, 0.5, 0)", "distance_to_the_next_conduction_band_of_its_spin_eV": 1.45, "distance_to_the_conduction_bottom_of_the_other_spin_eV": 1.46, "hole_mass_mₑ": "over 50", "hole_masses_by_direction_mₑ": {"along b": "over 50", "at 16° from the normal to the ab plane": "over 50", "normal to the bc plane": "over 50"}, "hole_density_of_states_mass_mₑ": 14, "effective_density_of_valence_states_at_300_K_per_cm3": 1.2e+21, "valence_top_at": "zone-boundary point k = (0.5, 0, 0.5)", "distance_to_the_next_valence_band_of_its_spin_eV": 1.04, "distance_to_the_valence_top_of_the_other_spin_eV": 2.29}, "structure": {"cell": {"a": 7.568, "b": 8.896, "c": 10.517, "alpha": 68.45, "beta": 70.27, "gamma": 77.24}, "sites": [["Cr", "1a", 0, 0, 0], ["Zn", "2i", 0.1277, 0.9234, 0.303], ["H", "2i", 0.0226, 0.5976, 0.2239], ["H", "2i", 0.053, 0.6286, 0.0401], ["H", "2i", 0.0325, 0.7656, 0.5721], ["H", "2i", 0.1015, 0.6297, 0.4711], ["H", "2i", 0.1554, 0.3158, 0.1704], ["H", "2i", 0.1828, 0.5929, 0.756], ["H", "2i", 0.2732, 0.718, 0.4918], ["H", "2i", 0.2566, 0.4562, 0.9044], ["H", "2i", 0.2665, 0.0522, 0.4837], ["H", "2i", 0.2569, 0.3448, 0.3963], ["H", "2i", 0.2878, 0.1779, 0.6821], ["H", "2i", 0.3728, 0.439, 0.6049], ["H", "2i", 0.3535, 0.2305, 0.0574], ["H", "2i", 0.3957, 0.4773, 0.1415], ["H", "2i", 0.4138, 0.1102, 0.8128], ["H", "2i", 0.4251, 0.6891, 0.8677], ["H", "2i", 0.5027, 0.0301, 0.3727], ["H", "2i", 0.5102, 0.3758, 0.7259], ["H", "2i", 0.5026, 0.2944, 0.3802], ["C", "2i", 0.0498, 0.3688, 0.8588], ["C", "2i", 0.1321, 0.7413, 0.477], ["C", "2i", 0.2152, 0.4648, 0.8119], ["C", "2i", 0.2999, 0.2553, 0.1586], ["C", "2i", 0.3146, 0.2059, 0.7663], ["C", "2i", 0.3706, 0.378, 0.7163], ["C", "2i", 0.3659, 0.1041, 0.3805], ["C", "2i", 0.3876, 0.2817, 0.3455], ["C", "2i", 0.4273, 0.3455, 0.183], ["O", "2i", 0.1379, 0.2031, 0.8797], ["O", "2i", 0.2941, 0.0992, 0.2702], ["Cl", "2i", 0.1158, 0.8978, 0.7703], ["Cl", "2i", 0.2772, 0.8682, 0.0825]], "relaxed_in": "r²SCAN+rVV10", "starting_structure": "a measured one from the Crystallography Open Database"}, "ground_state": {"method": "r²SCAN+rVV10", "program": "dft", "energy_above_hull_meV_per_atom": 153, "magnetic_order": "ferromagnetic", "kind_of_order_is_decided_in_this_method": false}, "notes_on_the_results": {"notes": ["The conduction band comes within 0.02 eV of its bottom at the zone-boundary point k = (0.5, 0, 0.5) too.", "Electrons, whose edge lies at the zone-boundary point k = (0.5, 0.5, 0): 31.3 mₑ at 2° from a, 330 at 3° from the normal to the ac plane and 1100 at 16° from the normal to the ab plane, with a harmonic mean of 84. Their band comes within 0.02 eV of that edge at the zone-boundary point k = (0.5, 0, 0.5), where the gap counts as direct. Their density-of-states mass, that of one band with both spins which would hold as many carriers as all their valleys do, is 10.1 mₑ. At the edge's own wavevector, the next band of its spin lies 2.12 eV higher. Among the states within 0.1 eV of the edge, that vertical distance falls to about 1.45 eV. The other spin's edge lies about 1.46 eV higher.", "Holes, whose edge lies at the zone-boundary point k = (0.5, 0, 0.5): 170 mₑ along b, 1900 at 16° from the normal to the ab plane and 6900 normal to the bc plane, with a harmonic mean of 460. Their density-of-states mass, that of one band with both spins which would hold as many carriers as all their valleys do, is 13.5 mₑ. At the edge's own wavevector, the next band of its spin lies 1.07 eV lower. Among the states within 0.1 eV of the edge, that vertical distance falls to about 1.04 eV. The other spin's edge lies about 2.29 eV lower.", "The gap of these bands, 1.35 eV, is well under HSE06's, 3.64, but HSE06 can overstate the gaps of such compounds, so either may be the nearer.", "The remaining notes are on the crystal's structure and ground state.", "Its volume ends 7% smaller than in the measured structure from which it began. The calculation leaves out thermal and zero-point expansion.", "The magnetic order is undecided, since the lowest states are too close to rank with confidence. The spins lie 7.6 Å or more apart and hardly couple, so they would be paramagnetic at all but the lowest temperatures."], "on_the_method": {"known_error": "We have no test on magnets or on crystals of molecules or on bands as narrow as its electrons' and holes', whose masses depend strongly on the functional, and whose real carriers often hop as small polarons."}}, "run_times": {"this_property": ["r²SCAN+rVV10 single point with band energies, 4 runs (67 atoms, 90 k-points, spin-polarised): from 52 s (bands at 36 k-points) to 4.1 min (bands at 320 k-points) on 16 vCPUs, summing to 11 min.", "BoltzTraP2, band interpolation and Boltzmann transport (67 atoms, 2 bands, 50 irreducible k-points): 2 s on 4 vCPUs (AMD EPYC).", "Together these used 3.1 vCPU-hours."]}}